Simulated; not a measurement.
{"formula": "Tl3CeAc2Te6", "space_group": "C2/m", "property": "relaxed structure and formation energy", "method": {"name": "r²SCAN+rVV10", "program": "our DFT code", "known_error": "On compounds with a large volume per atom in our tests, it missed measured formation enthalpies by 0.06 eV per atom and volumes by 1.7% on average."}, "notes": ["A learned potential took the relaxation's first steps, and DFT finished it. No distortion of lower symmetry was looked for, except any that an order of spins or orbitals brings, so the crystal may be unstable against one.", "The values with spin–orbit coupling rest on a further run, with no atom moved and the spins started along c. All the others leave it out. In our tests on six compounds, our DFT code and VASP differed by 0.01 eV per atom on average in the coupling's effect on the formation energy.", "The hull is built from a list of measured and predicted phases of these elements, in the same method. Most of those were relaxed by a learned potential and then loosely by DFT, which in a few left the potential's cell as it was.", "Without spin–orbit coupling, which lowers free atoms of Tl, Pb, Bi and Po, the cohesive energy is too high.", "A label such as Tl1 counts that element's sites, in the structure's order.", "The formation energy is relative to hcp Tl, fcc Ce, fcc Ac and trigonal Te.", "Our list of phases has no other structure of this formula, so none was compared.", "r²SCAN leaves the 4f electron of trivalent Ce at the Fermi level, which can make an insulator a metal. A partly filled 4f shell has several states in r²SCAN, and a calculation can end in one that is up to 0.1 eV per atom above the lowest.", "Actinium has no stable isotope, so this crystal is radioactive.", "r²SCAN+rVV10 can choose the wrong magnetic order, or give one to a crystal that really has none.", "The moment on Ce is the spin alone, without the orbital moment, which opposes the spin and is usually larger."], "caution": "Some of these results are doubtful; see the notes after them.", "structure": {"cell": {"a": 8.175, "b": 14.152, "c": 8.479, "beta": 108.74}, "sites": [["Tl", "2a", 0, 0, 0], ["Tl", "4g", 0, 0.331, 0], ["Ce", "2d", 0, 0.5, 0.5], ["Ac", "4h", 0, 0.1663, 0.5], ["Te", "4i", 0.2538, 0, 0.7313], ["Te", "8j", 0.2378, 0.3383, 0.7285]], "relaxed_in": "r²SCAN+rVV10", "before_relaxation": {"source": "a calculated one from the Alexandria database", "space_group": "C2/m", "cell": {"a": 8.227, "b": 14.244, "c": 8.604, "beta": 108.58}, "sites": [["Tl", "2a", 0, 0, 0], ["Tl", "4g", 0, 0.3313, 0], ["Ce", "2d", 0, 0.5, 0.5], ["Ac", "4h", 0, 0.1663, 0.5], ["Te", "4i", 0.2527, 0, 0.727], ["Te", "8j", 0.2363, 0.3383, 0.7245]]}}, "values": {"formation_energy_eV_per_atom": -1.297, "energy_above_hull_meV_per_atom": 20, "cohesive_energy_eV_per_atom": 4.14, "band_gap_eV": 1.05, "gap_is_direct": true, "least_direct_gap_eV": 1.05, "density_g_per_cm3": 7.05, "volume_Å3_per_atom": 38.71, "magnetic_order": "ferromagnetic", "kind_of_order_is_decided_in_this_method": false, "net_moment_μB_per_formula_unit": 1.0, "formation_energy_with_spin_orbit_eV_per_atom": -1.258, "band_gap_with_spin_orbit_eV": 0.98, "dimensions_of_bonding": 3, "is_polar": false, "nearest_neighbours_Å": {"Ce–Te": 3.22, "Ac–Te": 3.32, "Tl–Te": 3.46}, "neighbours": {"Tl1": "6 Te (4 at 3.46 and 2 at 3.54 Å) [TlTe₆ octahedron, angles 83 to 97°]", "Tl2": "6 Te (2 at 3.46, 2 at 3.47 and 2 at 3.53 Å) [TlTe₆ octahedron, angles 83 to 96°]", "Ce": "6 Te (4 at 3.22 and 2 at 3.23 Å) [CeTe₆ octahedron]", "Ac": "6 Te (4 at 3.32 and 2 at 3.33 Å) [AcTe₆ octahedron, angles 86 to 92°]", "Te1": "1 Ce at 3.23 Å, 2 Ac at 3.33 Å and 3 Tl (2 at 3.47 and 1 at 3.54 Å)", "Te2": "1 Ce at 3.22 Å, 2 Ac at 3.32 Å and 3 Tl (2 at 3.46 and 1 at 3.53 Å)"}, "lowest_mixture_of_other_formulas": [{"formula": "TlAc5Te8", "space_group": "I-4", "share_of_atoms": 0.467, "formation_energy_eV_per_atom": -1.781, "structure_is_by_analogy": true}, {"formula": "Tl9CeTe6", "space_group": "I4/m", "share_of_atoms": 0.267, "formation_energy_eV_per_atom": -0.578, "structure_is_from": "the Materials Project"}, {"formula": "TlCeTe2", "space_group": "R-3m", "share_of_atoms": 0.267, "formation_energy_eV_per_atom": -1.244, "structure_is_by_analogy": true}], "energy_above_that_mixture_meV_per_atom": 20}, "notes_on_the_results": {"notes": ["Another state ties with parallel spins, which are shown by convention.", "Through its 6 Te, each Tl shares edges with 6 Tl, 2 Ce and 4 Ac, and corners with 2 Ce and 4 Ac. Through its 6 Te, Ce shares edges with 6 Tl and 6 Ac, and corners with 6 Tl. Through its 6 Te, Ac shares edges with 6 Tl, 3 Ce and 3 Ac, and corners with 6 Tl.", "The magnetic order is undecided, since the lowest states are too close to rank with confidence. The spins lie 8.2 Å or more apart and hardly couple, so they would be paramagnetic at all but the lowest temperatures.", "The band gap is direct, at the zone-boundary point k = (0, 1, 0.5). Both edges of the gap belong to the majority spin. The conduction bands are as low at the zone-boundary point k = (0.5, 0.5, −0.5), to within 0.01 eV. Here k is in the reciprocal axes of the conventional cell.", "Beside the open 4f shell of trivalent Ce, the gap in r²SCAN+rVV10 usually opens at the 4f levels, and one of this size was typically a third of HSE06's in our tests."]}, "run_times": {"relaxation_and_ground_state": ["The learned potential PET-MAD, first guess at the structure, which DFT may not use (12 atoms): 16 s on 4 vCPUs (AMD EPYC).", "Our DFT code, r²SCAN+rVV10 single point, 6 runs (12 atoms): from 1.7 min (3×3×3 k-mesh, spin-polarised, light settings) to 4.7 min (3×3×3 k-mesh, light settings) on 4 vCPUs (Intel Xeon), summing to 17 min.", "Our DFT code, r²SCAN+rVV10 single point, 7 runs (spin-polarised, light settings): from 35 s (12 atoms, 36 k-points) to 86 s (24 atoms, 18 k-points) on 16 vCPUs (Intel Xeon), summing to 7.4 min.", "Our DFT code, r²SCAN+rVV10 relaxation, 3 runs (spin-polarised): from 4.4 min (12 atoms, 3×3×3 k-mesh, 9 steps) to 15 min (24 atoms, 50 k-points, 2 steps) on 16 vCPUs (Intel Xeon), summing to 24 min.", "Our DFT code, r²SCAN+rVV10 single point with band energies, 3 runs (12 atoms, spin-polarised): from 72 s (16 k-points, bands at 14 k-points) to 9.9 min (100 k-points, bands at 76 k-points) on 16 vCPUs (Intel Xeon), summing to 20 min.", "Our DFT code, r²SCAN+rVV10+SOC single point with band energies (12 atoms, 16 k-points, bands at 14 k-points): 5.3 min on 16 vCPUs (Intel Xeon).", "Together these used 16 vCPU-hours."]}}